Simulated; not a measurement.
{"formula": "C7H9FO2", "space_group": "C2/c", "property": "effective masses", "method": {"name": "r²SCAN+rVV10 without spin–orbit coupling or phonons, as the bare bands' conductivity masses, averaged over each edge's carriers at 300 K", "program": "The DFT code and BoltzTraP2 26.3.1"}, "notes": ["A carrier's mass is the harmonic mean over directions.", "The distance to the next band is the least at one k-point, among the states within 0.1 eV of the edge.", "Values are capped at 50 mₑ. A heavier mass is only rough, and the interpolation's noise can make it far too light.", "Coordinates of k are in the reciprocal axes of the conventional cell.", "The remaining notes are on the crystal's structure and ground state.", "In a crystal of molecules, the gap in r²SCAN+rVV10 was typically 35 to 45% narrower than by G₀W₀ in our tests."], "caution": "Some of these results are doubtful; see the notes after them.", "values": {"electron_mass_mₑ": 2.2, "electron_masses_by_direction_mₑ": {"along a": 1.3, "along b": 1.8, "along c": "over 50"}, "electron_density_of_states_mass_mₑ": 4.5, "effective_density_of_conduction_states_at_300_K_per_cm3": 2.4e+20, "conduction_bottom_at": "zone-boundary point k = (0.5, 0.5, −0.5)", "distance_to_the_next_conduction_band_eV": 0.0, "hole_mass_mₑ": 3.6, "hole_masses_by_direction_mₑ": {"at 2° from a": 1.4, "along b": 13, "at 2° from the normal to the ab plane": 20}, "hole_density_of_states_mass_mₑ": 7.0, "effective_density_of_valence_states_at_300_K_per_cm3": 4.6e+20, "valence_top_at": "zone-boundary point k = (0.5, 0.5, −0.5)", "distance_to_the_next_valence_band_eV": 0.0}, "structure": {"cell": {"a": 8.381, "b": 7.9, "c": 20.046, "beta": 90.77}, "sites": [["C", "8f", 0.0731, 0.1755, 0.3436], ["C", "8f", 0.0754, 0.2217, 0.5286], ["C", "8f", 0.0856, 0.1368, 0.135], ["C", "8f", 0.1595, 0.0627, 0.3093], ["C", "8f", 0.1588, 0.3069, 0.9173], ["C", "8f", 0.1806, 0.2442, 0.1016], ["C", "8f", 0.1776, 0.409, 0.7153], ["H", "8f", 0.0753, 0.3318, 0.4957], ["H", "8f", 0.1098, 0.0609, 0.7973], ["H", "8f", 0.1212, 0.2996, 0.3556], ["H", "8f", 0.0932, 0.4992, 0.693], ["H", "8f", 0.1156, 0.1095, 0.5023], ["H", "8f", 0.1318, 0.0117, 0.1469], ["H", "8f", 0.1507, 0.2463, 0.5722], ["H", "8f", 0.1407, 0.3699, 0.0873], ["H", "8f", 0.1732, 0.4216, 0.7698], ["O", "8f", 0.0845, 0.1835, 0.9509], ["O", "8f", 0.0958, 0.443, 0.9047], ["F", "8f", 0.1226, 0.2465, 0.6992]], "relaxed_in": "r²SCAN+rVV10", "starting_structure": "a measured one from the Crystallography Open Database"}, "ground_state": {"method": "r²SCAN+rVV10", "program": "dft", "energy_above_hull_meV_per_atom": 242, "magnetic_order": "none"}, "notes_on_the_results": {"notes": ["Electrons, whose edge lies at the zone-boundary point k = (0.5, 0.5, −0.5): 1.29 mₑ along a, 1.75 along b and 190 along c, with a harmonic mean of 2.22. Their density-of-states mass, with all bands and valleys, is 4.48 mₑ. At the edge's own wavevector, the next band lies 0.11 eV higher. Among the states within 0.1 eV of the edge, that vertical distance falls to zero.", "The remaining notes are on the crystal's structure and ground state.", "Its volume ends 8% smaller than in the measured structure from which it began. The calculation leaves out thermal and zero-point expansion."], "on_the_method": {"known_error": "We have no test on crystals of molecules or on bands as narrow as its holes', whose masses depend strongly on the functional, and whose real carriers often hop as small polarons."}}, "run_times": {"this_property": ["r²SCAN+rVV10 single point with band energies, 5 runs (76 atoms, 16 k-points): from 27 s (bands at 31 k-points) to 1.8 min (bands at 320 k-points) on 16 vCPUs, summing to 5.0 min.", "BoltzTraP2, band interpolation and Boltzmann transport (76 atoms, 8 bands, 467 irreducible k-points): 4 s on 4 vCPUs (Intel Xeon).", "Together these used 81 vCPU-minutes."]}}